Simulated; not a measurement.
{"material": "amorphous SiO₂/largely crystalline HfO₂ with an oxide layer of 75% Al and 25% Ca", "family": "dipole layers between amorphous silica and largely crystalline hafnia", "design": {"dopant": "Ca", "codopant": "Al", "share": 75}, "added_cations_1e14_per_cm2": {"Al": 5.44, "Ca": 1.81}, "method": "Learned potentials made this structure. NEP89 quenched the two films, and PET-MAD relaxed them, and then, with every mass set to 25 u, melted the middle of the stack at 5000 K, held it at 3200 K for 4.5 ps, cooled it to 1400 K in 9 ps and then to 100 K, and relaxed it. r²SCAN at 500 eV (PAW, Γ point, dipole correction) then relaxed it for up to 12 steps, towards 0.12 eV/Å. Atoms tagged 0 stayed where the potentials put them, and those tagged 2 moved as one body. The undoped stacks' and crystalline oxides' values were calculated beforehand in the DFT code, with the same PAW files. A threshold shift is the vacuum step of a blank, which is the same stack with a layer of HfO₂, less this stack's.", "check_against_measurements": "This method missed its check: for six elements, differences between mean shifts were 0.32 V off, where 0.25 was allowed and predicting no change gives 0.44. That supports a large change's direction, and not its size. The other quantities are unchecked. Measured with Al alone, in other stacks: +40 mV for each 10¹⁴/cm² (Suarez-Segovia et al., IEEE Electron Device Letters), and +0.12 V for 0.56 nm of its oxide (Zheng et al., IEEE Transactions on Electron Devices, 2022). No measured shift was compared for Ca.", "limits": "There is no silicon channel, gate metal or fixed charge, and the layer was put at the interface by hand. The potentials have no explicit long-range electrostatics. PET-MAD's energies favour large dipoles more than r²SCAN's do, so it probably exaggerates differences between layers. The slab's free faces can set its gap. The melt's height is fixed by an assumed volume for each oxide, which the added thickness mostly repeats.", "note": "This is one small glass. Its step scatters from glass to glass by 0.6 to 1.2 V, depending on the layer, so only the mean of many is a prediction. A state's shares are as the DFT code divides it among the atoms, and another division would give other shares.", "zero_of_the_shifts": "The blank only adds HfO₂ to HfO₂, which should shift nothing, yet its vacuum step lies 0.26 ± 0.05 V from that of the stack with no layer, for an unknown cause. So the zero of these shifts is unsure by about that much, and those from the blank were mostly more negative than the measured ones. This layer's mean shift is negative from the blank and positive from the stack with no layer, so the calculation doesn't show which way it moves a threshold.", "threshold_shift_of_all_cells_V": {"mean": -0.211, "standard_error": 0.076, "cells": 126, "mean_from_the_stack_with_no_layer": 0.06}, "r2SCAN": {"vacuum_step_hafnia_less_silica_eV": -0.395, "slab_gap_eV": 3.587, "highest_filled_state_shares": {"Si": 0.0, "O": 0.93, "Hf": 0.07, "Al": 0.0, "Ca": 0.0}, "lowest_empty_state_shares": {"Si": 0.05, "O": 0.4, "Hf": 0.5, "Al": 0.0, "Ca": 0.04}, "threshold_shift_V": -0.872, "largest_force_left_eV_per_angstrom": 0.104, "dopants": {"Al": {"effective_coordination_number": 4.18, "oxygen_bond_angstrom": 1.794, "share_of_its_oxygens_on_Si": 0.48, "share_of_its_oxygens_on_Hf": 0.61}, "Ca": {"effective_coordination_number": 4.41, "oxygen_bond_angstrom": 2.339, "share_of_its_oxygens_on_Si": 0.67, "share_of_its_oxygens_on_Hf": 0.78}}, "Si_O_Si_bridges": 39, "oxygens_on_one_Si": 18, "O_O_bonds": 0}, "structure_from_the_learned_potentials": {"cell_angstrom": [10.5, 10.5, 29.0], "elements": "Si O Si O O O O O O Si O O Si O O O Si O O O Si O O O Si O O O O O Si O Si Si Si Si Si Si O O O O O Si Si O O O Si O O Si O Si Si O O Si O Si O O O O Si O O O O O Si O O O O Hf O O O O Hf O O Hf O Hf Hf O O O O O Hf O Hf O Hf O Hf Hf Hf O Hf O Hf O Hf O Hf O O Hf O O Hf O Hf O O O O O O Hf Hf Hf Hf O O O O Hf O O O O O O O O O Hf O O O Al Ca O O O O O O Al O O Al O Ca Al Al Al O", "tags": "1101011001111011100000001111101011110001110010010010100110011011100100011222211212221212111121121112121222112221121122111211122112222222111122121111111111111111111", "positions_angstrom": [[0.341, 5.008, 12.733], [8.356, 10.498, 15.227], [9.562, 9.841, 6.736], [9.1, 8.565, 12.049], [8.583, 8.67, 6.128], [0.265, 4.976, 14.314], [1.117, 8.883, 12.671], [3.155, 3.699, 8.292], [9.185, 4.072, 6.032], [3.438, 5.01, 11.74], [4.814, 8.29, 9.479], [8.971, 2.922, 15.152], [6.434, 8.422, 9.701], [2.905, 9.26, 8.024], [2.692, 0.495, 12.292], [5.951, 1.878, 11.023], [3.576, 9.36, 9.447], [1.441, 1.63, 7.727], [7.373, 2.01, 6.211], [2.531, 6.176, 7.741], [7.741, 3.559, 6.662], [5.068, 5.57, 8.021], [2.299, 7.861, 5.801], [6.284, 1.317, 8.482], [3.684, 0.028, 13.523], [1.221, 2.94, 9.996], [2.322, 9.164, 10.45], [1.896, 4.585, 12.216], [0.365, 0.492, 15.524], [8.574, 0.166, 7.753], [7.017, 6.549, 14.737], [7.752, 3.458, 8.318], [1.91, 7.156, 16.472], [5.769, 0.763, 9.88], [5.422, 2.535, 12.406], [1.558, 9.983, 11.605], [7.122, 0.737, 7.226], [2.515, 6.272, 6.124], [0.587, 4.054, 7.747], [4.212, 0.319, 9.782], [7.68, 6.687, 13.259], [3.486, 5.42, 10.181], [2.121, 0.061, 5.823], [1.067, 1.28, 6.158], [7.609, 8.036, 12.358], [4.037, 5.784, 5.647], [10.129, 0.573, 5.824], [6.932, 9.146, 13.34], [3.575, 5.255, 8.576], [0.416, 9.106, 7.248], [0.465, 0.649, 11.351], [7.108, 8.424, 6.827], [4.158, 3.538, 12.037], [5.492, 5.781, 6.461], [1.964, 9.177, 6.698], [10.014, 8.139, 14.553], [1.722, 2.432, 13.923], [1.657, 3.068, 8.463], [7.347, 8.009, 8.387], [10.308, 7.995, 12.988], [6.853, 7.579, 11.007], [6.373, 9.893, 6.668], [3.87, 6.219, 12.633], [10.116, 3.708, 12.028], [7.177, 9.452, 14.931], [0.985, 2.749, 5.449], [1.237, 5.369, 5.576], [6.692, 9.96, 10.177], [6.233, 7.219, 6.195], [6.572, 4.59, 6.135], [0.334, 4.105, 6.146], [7.711, 5.157, 15.26], [5.794, 9.893, 15.582], [2.278, 8.158, 21.73], [0.515, 3.224, 23.546], [4.027, 7.044, 22.017], [5.772, 5.638, 21.532], [0.525, 9.56, 19.378], [3.997, 9.451, 19.115], [7.531, 0.418, 23.482], [5.895, 0.37, 19.451], [4.023, 3.228, 23.544], [0.521, 0.416, 23.488], [4.02, 1.793, 22.019], [4.038, 8.986, 13.388], [0.527, 7.041, 22.024], [9.236, 5.347, 19.406], [7.518, 3.227, 23.542], [5.288, 1.204, 17.724], [8.888, 6.269, 17.506], [7.352, 9.536, 19.038], [4.008, 1.588, 19.908], [9.269, 4.377, 23.119], [0.468, 4.294, 19.809], [6.026, 5.552, 19.46], [2.265, 0.381, 21.534], [0.569, 2.817, 18.364], [0.512, 1.508, 19.918], [5.032, 1.239, 15.757], [2.269, 4.376, 23.119], [2.168, 0.043, 19.436], [5.77, 2.909, 21.724], [9.279, 0.072, 19.191], [4.019, 5.668, 23.485], [0.517, 1.791, 22.017], [4.033, 8.476, 23.546], [7.778, 7.879, 17.873], [0.452, 6.797, 19.86], [5.772, 4.378, 23.113], [7.526, 8.477, 23.543], [5.777, 8.161, 21.722], [2.014, 5.695, 19.451], [0.938, 5.86, 16.692], [9.27, 5.637, 21.538], [3.878, 2.726, 18.178], [6.63, 3.339, 13.064], [9.28, 9.629, 23.115], [9.28, 8.159, 21.73], [2.361, 3.997, 18.367], [5.789, 7.208, 18.046], [4.012, 6.623, 19.945], [0.531, 8.474, 23.551], [3.506, 2.623, 16.114], [1.274, 2.377, 12.047], [9.76, 4.76, 16.127], [7.522, 1.793, 22.013], [5.78, 9.626, 23.114], [7.54, 4.384, 19.709], [2.839, 7.002, 17.832], [5.774, 0.384, 21.532], [7.518, 5.67, 23.491], [7.526, 7.044, 22.018], [4.023, 0.418, 23.487], [2.268, 2.905, 21.734], [9.275, 0.384, 21.527], [2.263, 5.633, 21.536], [7.72, 6.941, 19.789], [4.884, 1.251, 13.379], [5.047, 4.241, 18.42], [9.516, 1.35, 17.694], [0.521, 5.666, 23.496], [2.278, 9.627, 23.119], [7.517, 1.407, 19.897], [9.269, 2.911, 21.725], [7.473, 7.911, 15.639], [9.345, 1.359, 15.902], [9.262, 3.237, 9.777], [2.784, 6.815, 15.134], [9.443, 3.912, 17.876], [6.371, 2.54, 15.613], [5.443, 6.603, 14.733], [3.134, 0.383, 15.0], [0.819, 3.084, 16.304], [7.39, 3.469, 14.636], [2.134, 1.289, 17.846], [1.361, 8.631, 16.497], [10.361, 9.282, 15.92], [0.04, 6.516, 12.284], [2.365, 4.448, 15.204], [4.031, 7.314, 13.976], [1.815, 1.62, 15.606], [4.219, 7.796, 18.6], [9.256, 9.178, 17.383]]}, "structure_after_r2SCAN": {"cell_angstrom": [10.5, 10.5, 29.0], "elements": "Si O Si O O O O O O Si O O Si O O O Si O O O Si O O O Si O O O O O Si O Si Si Si Si Si Si O O O O O Si Si O O O Si O O Si O Si Si O O Si O Si O O O O Si O O O O O Si O O O O Hf O O O O Hf O O Hf O Hf Hf O O O O O Hf O Hf O Hf O Hf Hf Hf O Hf O Hf O Hf O Hf O O Hf O O Hf O Hf O O O O O O Hf Hf Hf Hf O O O O Hf O O O O O O O O O Hf O O O Al Ca O O O O O O Al O O Al O Ca Al Al Al O", "tags": "1101011001111011100000001111101011110001110010010010100110011011100100011222211212221212111121121112121222112221121122111211122112222222111122121111111111111111111", "positions_angstrom": [[0.343, 4.95, 12.761], [8.342, 10.477, 15.239], [9.562, 9.841, 6.736], [9.149, 8.508, 12.023], [8.583, 8.67, 6.128], [0.234, 4.878, 14.332], [1.151, 8.834, 12.695], [3.155, 3.699, 8.292], [9.185, 4.072, 6.032], [3.431, 4.952, 11.744], [4.825, 8.261, 9.464], [8.877, 2.847, 15.179], [6.439, 8.407, 9.706], [2.905, 9.26, 8.024], [2.738, 0.422, 12.28], [5.934, 1.848, 11.014], [3.584, 9.327, 9.447], [1.441, 1.63, 7.727], [7.373, 2.01, 6.211], [2.531, 6.176, 7.741], [7.741, 3.559, 6.662], [5.068, 5.57, 8.021], [2.299, 7.861, 5.801], [6.284, 1.317, 8.482], [3.72, -0.055, 13.515], [1.215, 2.952, 9.992], [2.35, 9.09, 10.458], [1.898, 4.541, 12.239], [0.354, 0.379, 15.531], [8.574, 0.166, 7.753], [7.018, 6.526, 14.717], [7.752, 3.458, 8.318], [1.889, 7.04, 16.47], [5.765, 0.746, 9.872], [5.408, 2.484, 12.401], [1.59, 9.918, 11.613], [7.122, 0.737, 7.226], [2.515, 6.272, 6.124], [0.587, 4.054, 7.747], [4.212, 0.291, 9.764], [7.684, 6.664, 13.24], [3.473, 5.392, 10.182], [2.121, 0.061, 5.823], [1.067, 1.28, 6.158], [7.65, 8.014, 12.346], [4.037, 5.784, 5.647], [10.129, 0.573, 5.824], [6.988, 9.143, 13.305], [3.575, 5.255, 8.576], [0.416, 9.106, 7.248], [0.509, 0.585, 11.332], [7.108, 8.424, 6.827], [4.117, 3.456, 12.019], [5.492, 5.781, 6.461], [1.964, 9.177, 6.698], [10.002, 8.092, 14.55], [1.703, 2.336, 13.919], [1.657, 3.068, 8.463], [7.347, 8.009, 8.387], [10.335, 7.949, 12.998], [6.896, 7.558, 10.988], [6.373, 9.893, 6.668], [3.904, 6.144, 12.63], [10.125, 3.669, 12.022], [7.186, 9.429, 14.907], [0.985, 2.749, 5.449], [1.237, 5.369, 5.576], [6.685, 9.945, 10.168], [6.233, 7.219, 6.195], [6.572, 4.59, 6.135], [0.334, 4.105, 6.146], [7.706, 5.133, 15.23], [5.785, 9.877, 15.511], [2.232, 8.007, 21.733], [0.469, 3.074, 23.548], [3.981, 6.894, 22.02], [5.727, 5.487, 21.534], [0.476, 9.432, 19.383], [3.952, 9.319, 19.108], [7.485, 0.267, 23.485], [5.851, 0.245, 19.452], [3.977, 3.078, 23.547], [0.476, 0.265, 23.491], [3.975, 1.643, 22.022], [4.066, 8.901, 13.365], [0.481, 6.891, 22.027], [9.193, 5.225, 19.41], [7.473, 3.077, 23.544], [5.27, 1.112, 17.716], [8.855, 6.168, 17.491], [7.297, 9.415, 19.028], [3.957, 1.445, 19.91], [9.223, 4.226, 23.121], [0.424, 4.164, 19.817], [5.98, 5.428, 19.463], [2.219, 0.23, 21.536], [0.517, 2.69, 18.372], [0.466, 1.373, 19.919], [5.008, 1.211, 15.759], [2.223, 4.226, 23.122], [2.117, -0.098, 19.443], [5.725, 2.758, 21.726], [9.235, -0.046, 19.194], [3.974, 5.518, 23.488], [0.471, 1.64, 22.019], [3.987, 8.326, 23.548], [7.737, 7.767, 17.876], [0.424, 6.663, 19.851], [5.726, 4.228, 23.116], [7.481, 8.326, 23.546], [5.732, 8.01, 21.725], [1.973, 5.559, 19.453], [0.917, 5.741, 16.68], [9.224, 5.486, 21.541], [3.817, 2.591, 18.207], [6.61, 3.305, 13.043], [9.234, 9.479, 23.117], [9.234, 8.008, 21.733], [2.306, 3.866, 18.356], [5.75, 7.094, 18.033], [3.968, 6.502, 19.944], [0.486, 8.323, 23.554], [3.427, 2.504, 16.138], [1.285, 2.315, 12.051], [9.696, 4.681, 16.143], [7.476, 1.642, 22.015], [5.734, 9.476, 23.117], [7.494, 4.27, 19.702], [2.821, 6.859, 17.819], [5.728, 0.234, 21.534], [7.472, 5.519, 23.494], [7.481, 6.893, 22.021], [3.978, 0.267, 23.49], [2.222, 2.754, 21.736], [9.23, 0.233, 21.53], [2.217, 5.482, 21.538], [7.687, 6.821, 19.778], [4.898, 1.192, 13.368], [4.97, 4.113, 18.474], [9.487, 1.238, 17.7], [0.475, 5.515, 23.498], [2.232, 9.476, 23.122], [7.472, 1.268, 19.894], [9.223, 2.761, 21.728], [7.465, 7.886, 15.616], [9.369, 1.308, 15.909], [9.296, 3.482, 9.777], [2.758, 6.721, 15.12], [9.409, 3.811, 17.877], [6.187, 2.656, 15.589], [5.447, 6.566, 14.728], [3.138, 0.294, 14.979], [0.745, 2.924, 16.294], [7.331, 3.449, 14.634], [2.085, 1.155, 17.848], [1.335, 8.512, 16.518], [10.344, 9.187, 15.952], [0.075, 6.464, 12.316], [2.311, 4.322, 15.266], [4.019, 7.235, 13.982], [1.802, 1.494, 15.623], [4.179, 7.663, 18.596], [9.219, 9.076, 17.39]]}, "run_times": ["melt and quench of 2 cells with the learned potential PET-MAD, 64 runs (163 atoms): 1,989 to 5,285 s each on 4 vCPUs (AMD EPYC, Intel Xeon).", "r²SCAN relaxation, 127 runs (163 atoms): 100 to 832 s each on 16 vCPUs (AMD EPYC, Intel Xeon).", "HSE06 single point, 4 runs (163 atoms): 403 to 799 s each on 16 vCPUs (AMD EPYC, Intel Xeon)."]}